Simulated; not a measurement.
{"material": "amorphous Si₇₈La₂₂ oxynitride with 47% N", "nominal_atomic_percent": {"La": 8.69, "N": 28.43, "O": 32.05, "Si": 30.83}, "how_its_cells_were_made": "The learned potential PET-MAD-S 1.6 cooled 6 melts of about 101 atoms (starting temperature 3800 to 4100 K) at 84 to 90 K/ps, with its pressure corrected to DFT's, to 45% of their starting temperature, and then to 300 K in a few ps. VASP, in r²SCAN+rVV10 without spin, then relaxed each glass's atoms and volume at 0 K. Springs kept the hot anions from pairing. So fast a quench leaves more disorder than a real glass has, and the composition may really crystallise or unmix.", "cell": "Number 3 of 6. One cell's values scatter about the glass's.", "atoms_in_the_cell": {"La": 9, "N": 29, "O": 32, "Si": 31}, "structure": {"method": "A learned potential's quench, last relaxed in r²SCAN+rVV10 by our DFT code.", "cubic_cell_side_angstrom": 10.985, "positions_angstrom": {"La": [[5.34, 6.26, 2.83], [9.95, 6.02, 4.8], [1.83, 3.95, 2.9], [2.37, 9.16, 6.15], [0.65, 1.28, 8.04], [1.77, 5.27, 6.86], [6.69, 9.08, 10.71], [3.39, 10.57, 2.64], [10.17, 8.72, 1.99]], "N": [[5.76, 7.89, 4.72], [5.53, 1.54, 2.8], [5.72, 6.49, 7.51], [8.35, 2.67, 2.33], [9.77, 8.34, 8.4], [6.38, 4.23, 3.26], [0.14, 2.0, 3.3], [10.32, 10.33, 4.01], [3.33, 5.09, 8.66], [7.89, 6.43, 9.31], [5.62, 10.72, 4.98], [7.41, 0.32, 0.6], [2.06, 0.31, 4.62], [5.76, 9.81, 2.33], [3.7, 2.91, 10.28], [7.42, 4.12, 7.6], [1.86, 0.69, 10.46], [2.33, 1.82, 1.61], [8.75, 3.98, 5.04], [10.25, 1.33, 0.76], [6.99, 2.24, 5.07], [8.41, 2.59, 10.27], [8.99, 10.92, 9.23], [6.08, 3.06, 0.72], [5.74, 5.04, 9.95], [8.44, 1.94, 7.53], [8.88, 8.78, 0.06], [8.15, 4.91, 0.64], [10.81, 5.71, 8.81]], "O": [[1.62, 4.72, 10.83], [3.84, 0.39, 6.76], [2.75, 8.63, 3.69], [3.11, 5.99, 3.64], [4.2, 2.12, 4.92], [1.98, 2.31, 6.45], [3.49, 7.04, 6.26], [7.88, 9.47, 3.92], [4.86, 9.03, 7.01], [3.23, 7.22, 1.44], [9.14, 6.45, 2.62], [6.45, 6.99, 0.73], [0.97, 10.64, 2.1], [10.56, 6.31, 0.47], [10.45, 4.1, 1.86], [8.54, 10.63, 6.28], [0.8, 7.09, 2.79], [0.63, 7.48, 6.49], [0.28, 9.68, 10.31], [1.66, 7.2, 10.22], [0.18, 10.09, 6.84], [0.82, 4.8, 4.88], [9.46, 8.4, 5.64], [6.48, 10.91, 7.75], [4.59, 0.56, 0.54], [4.31, 7.35, 9.87], [1.38, 3.24, 8.77], [4.04, 4.04, 2.14], [2.89, 9.28, 10.98], [2.21, 9.96, 8.43], [8.7, 6.32, 7.05], [6.05, 2.44, 9.08]], "Si": [[6.23, 9.39, 3.97], [7.94, 3.1, 6.26], [5.04, 7.52, 6.25], [6.05, 0.41, 1.57], [9.07, 9.85, 4.96], [8.75, 0.95, 10.75], [7.69, 3.34, 3.84], [4.7, 5.99, 8.91], [9.56, 5.44, 1.43], [8.12, 0.28, 7.69], [9.73, 9.37, 9.75], [5.65, 1.42, 4.5], [5.28, 10.56, 6.67], [1.85, 10.05, 9.95], [5.33, 3.37, 10.22], [2.53, 3.97, 9.63], [0.96, 0.95, 1.0], [7.28, 5.8, 7.79], [7.75, 3.27, 0.78], [2.96, 1.34, 5.65], [3.26, 1.54, 0.2], [10.52, 8.62, 6.9], [7.08, 5.87, 10.72], [0.62, 5.92, 10.26], [9.45, 6.65, 8.56], [2.37, 7.24, 2.97], [7.61, 2.85, 8.76], [10.02, 2.44, 2.16], [5.4, 3.24, 2.29], [3.05, 7.65, 10.87], [0.56, 0.42, 3.73]]}}, "density": {"method": "The volume that VASP's r²SCAN+rVV10 gave after the learned potential's quench.", "known_error": "It was 4% from the measured density (root mean square) in 45 oxide glasses and dense films.", "g_per_cm3": 3.81}, "thermal_conductivity": {"method": "Calculated by the harmonic theory of Allen and Feldman, in r²SCAN+rVV10 without spin, by our plane-wave PAW DFT code. That relaxed the cell's atoms again at its volume, to 0.003 eV/Å, and found its force constants by perturbation theory, at 500 eV and Γ. They were interpolated to 4×4×4 wavevectors, with the long-ranged forces of the Born charges. A mode's diffusivity sums its couplings to the others by the heat flux, and we gave that sum's delta function a Gaussian's standard deviation of 1.5 meV, which is four spacings of the lower half of the modes. The modes have Bose–Einstein statistics, and the structure is frozen at every temperature. Anharmonicity, the long free paths of sound waves, any electrons' heat and a film's interfaces are left out.", "known_error": "It usually reads low, and it failed its check on films. For about 55 bulk oxide glasses at room temperature, it gave a median 0.8 of the measured value, and 0.65 to 1.1 for eight in ten. About a quarter of those were measured as diffusivities, which we multiplied by our own heat capacities. For 19 oxide and nitride films the median was 0.8 too, but that range was 0.5 to 1.6, and it predicted the changes between one laboratory's films no better than assuming none. In–Zn and In–Ga–Zn oxides read 0.45 to 0.75, and no oxide of Hf or Zr could be checked. Other temperatures are nearly unchecked, and the cold values can be much lower still, as Si₃N₄'s was at 100 K.", "at_300_k_w_per_m_k": 0.876, "along_x_y_and_z_at_300_k_w_per_m_k": [0.965, 0.787, 0.876], "by_temperature_w_per_m_k": {"100 K": 0.355, "150 K": 0.544, "200 K": 0.688, "250 K": 0.795, "300 K": 0.876, "400 K": 0.985, "500 K": 1.05, "600 K": 1.09}}, "dielectric_response": {"method": "Perturbation theory in r²SCAN+rVV10 by our DFT code, on a shifted 2×2×2 mesh, with the ions' part from the harmonic modes at Γ. One soft mode can dominate that part in a cell.", "known_error": "These weren't themselves checked against measurements. In 356 oxide cells both constants were a median 2% above those of a method in VASP, whose static constant erred by about 25% against measured oxides. That one was 1.6 to 1.8 times too high for five of nine films with much La or Zr, and only 0.4 to 0.6 of the four highest measured constants, those of Nb₂O₅, SrTa₂O₆, LaLuO₃ and a bismuth borate.", "electronic_dielectric_constant": 3.57, "static_dielectric_constant": 10.3, "mean_born_charges_e": {"La": 4.04, "N": -2.42, "O": -2.06, "Si": 3.22}}, "run_times": ["r²SCAN+rVV10 relaxation, perturbation theory with a field and Allen–Feldman sums in our DFT code (101 atoms): 426 s on 16 vCPUs (AMD EPYC)."]}